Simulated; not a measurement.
{"formula": "Co3(AsO4)2", "space_group": "I-4", "property": "effective masses", "method": {"name": "r²SCAN+U without spin–orbit coupling or phonons, as the bare bands' conductivity masses, averaged over each edge's carriers at 300 K", "program": "The DFT code and BoltzTraP2 26.3.1"}, "notes": ["A carrier's mass is the harmonic mean over directions.", "The distance to the next band is the least at one k-point, among the states within 0.1 eV of the edge.", "A density-of-states mass is that of one band with both spins which would hold as many carriers.", "The moments are held in their order, which a real crystal may have lost at 300 K. Another order, even of nearly the same energy, can halve or double a heavy mass.", "Values are capped at 50 mₑ. A heavier mass is only rough, and the interpolation's noise can make it far too light.", "These masses can depend strongly on the U, and with the same U two codes differed by a quarter in one of our tests. Real carriers in such a crystal may hop as small polarons, which are left out.", "Coordinates of k are in the reciprocal axes of the conventional cell.", "The remaining notes are on the crystal's structure and ground state.", "In our tests on oxides, the gap in r²SCAN with a U missed measured ones by 0.5 eV on average, and was about as often too wide as too narrow.", "r²SCAN+U can choose the wrong magnetic order, or give one to a crystal that really has none."], "caution": "Some of these results are doubtful; see the notes after them.", "structure": {"cell": {"a": 6.885, "c": 18.664}, "sites": [["Co", "2a", 0, 0, 0], ["Co", "4e", 0, 0, 0.2729], ["Co", "4f", 0, 0.5, 0.0226], ["Co", "8g", 0.2463, 0.2459, 0.3734], ["As", "2b", 0, 0, 0.5], ["As", "2c", 0, 0.5, 0.25], ["As", "8g", 0.1546, 0.7535, 0.8741], ["O", "8g", 0.0043, 0.2732, 0.9467], ["O", "8g", 0.0103, 0.2045, 0.8086], ["O", "8g", 0.0421, 0.2715, 0.0995], ["O", "8g", 0.0504, 0.2192, 0.6423], ["O", "8g", 0.0461, 0.292, 0.2953], ["O", "8g", 0.0583, 0.2091, 0.4567]], "relaxed_in": "r²SCAN+U (U = 2.3 eV on Co)", "starting_structure": "a calculated one from the Materials Project"}, "values": {"electron_mass_mₑ": 0.4, "electron_masses_by_direction_mₑ": {"in the ab plane": 0.38, "along c": 0.45}, "electron_density_of_states_mass_mₑ": 0.28, "effective_density_of_conduction_states_at_300_K_per_cm3": 3.8e+18, "conduction_bottom_at": "Γ", "distance_to_the_next_conduction_band_of_its_spin_eV": 0.55, "distance_to_the_conduction_bottom_of_the_other_spin_eV": 0.04, "hole_mass_mₑ": 17, "hole_masses_by_direction_mₑ": {"in the ab plane": 13, "along c": "over 50"}, "hole_density_of_states_mass_mₑ": 12, "effective_density_of_valence_states_at_300_K_per_cm3": 1e+21, "valence_top_at": "near k = (0.06, 0.5, 0.17)", "distance_to_the_next_valence_band_of_its_spin_eV": 0.0, "distance_to_the_valence_top_of_the_other_spin_eV": 0.0}, "ground_state": {"method": "r²SCAN+U", "program": "dft", "energy_above_hull_meV_per_atom": 13, "magnetic_order": "ferrimagnetic", "kind_of_order_is_decided_in_this_method": false}, "notes_on_the_results": {"notes": ["Holes, whose edge lies at a point near k = (0.06, 0.5, 0.17): 12.6 mₑ in the ab plane and 65 along c, with a harmonic mean of 17.3. Their density-of-states mass, that of one band with both spins which would hold as many carriers as all their valleys do, is 11.8 mₑ. At the edge's own wavevector, the next band of its spin lies 0.14 eV lower. Among the states within 0.1 eV of the edge, that vertical distance falls to zero. The other spin's edge lies at about the same level.", "The remaining notes are on the crystal's structure and ground state.", "The crystal lies 13 meV per atom above another structure of this formula, one from the Materials Project in space group P2_1/c.", "The magnetic order is undecided, since the lowest states are too close to rank with confidence."], "on_the_method": {"known_error": "We have no test on magnets or on bands as narrow as its holes', whose masses depend strongly on the functional and the U, and whose real carriers often hop as small polarons."}}, "run_times": {"this_property": ["r²SCAN+U single point with band energies, 9 runs (39 atoms, 100 k-points, spin-polarised): from 2.5 min (bands at 1 k-point) to 9.5 min (bands at 160 k-points) on 16 vCPUs (Intel Xeon), summing to 54 min.", "BoltzTraP2, band interpolation and Boltzmann transport (39 atoms, 18 bands, 371 irreducible k-points): 18 s on 4 vCPUs (AMD EPYC).", "Together these used 14 vCPU-hours."]}}